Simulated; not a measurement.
{"material": "amorphous SiO₂/largely crystalline HfO₂ with an oxide layer of 50% Ac and 50% Hg", "family": "dipole layers between amorphous silica and largely crystalline hafnia", "design": {"dopant": "Hg", "codopant": "Ac", "share": 50}, "added_cations_1e14_per_cm2": {"Ac": 3.63, "Hg": 3.63}, "method": "Learned potentials made this structure. NEP89 quenched the two films, and PET-MAD relaxed them, and then, with every mass set to 25 u, melted the middle of the stack at 5000 K, held it at 3200 K for 4.5 ps, cooled it to 1400 K in 9 ps and then to 100 K, and relaxed it. r²SCAN at 500 eV (PAW, Γ point, dipole correction) then relaxed it for up to 12 steps, towards 0.12 eV/Å. Atoms tagged 0 stayed where the potentials put them, and those tagged 2 moved as one body. The undoped stacks' and crystalline oxides' values were calculated beforehand in the DFT code, with the same PAW files. A threshold shift is the vacuum step of a blank, which is the same stack with a layer of HfO₂, less this stack's.", "check_against_measurements": "This method missed its check: for six elements, differences between mean shifts were 0.32 V off, where 0.25 was allowed and predicting no change gives 0.44. That supports a large change's direction, and not its size. The other quantities are unchecked. No measured shift was compared for Ac. No measured shift was compared for Hg.", "limits": "There is no silicon channel, gate metal or fixed charge, and the layer was put at the interface by hand. The potentials have no explicit long-range electrostatics. PET-MAD's energies favour large dipoles more than r²SCAN's do, so it probably exaggerates differences between layers. The slab's free faces can set its gap. The melt's height is fixed by an assumed volume for each oxide, which the added thickness mostly repeats.", "note": "This is one small glass. Its step scatters from glass to glass by 0.6 to 1.2 V, depending on the layer, so only the mean of many is a prediction. A state's shares are as the DFT code divides it among the atoms, and another division would give other shares.", "zero_of_the_shifts": "The blank only adds HfO₂ to HfO₂, which should shift nothing, yet its vacuum step lies 0.26 ± 0.05 V from that of the stack with no layer, for an unknown cause. So the zero of these shifts is unsure by about that much, and those from the blank were mostly more negative than the measured ones.", "left_out_of_the_mean_because": "the gap was under 0.2 eV", "r2SCAN": {"vacuum_step_hafnia_less_silica_eV": -1.297, "slab_gap_eV": 0.091, "highest_filled_state_shares": {"Si": 0.0, "O": 0.92, "Hf": 0.04, "Ac": 0.0, "Hg": 0.04}, "lowest_empty_state_shares": {"Si": 0.0, "O": 0.87, "Hf": 0.03, "Ac": 0.09, "Hg": 0.01}, "threshold_shift_V": -0.176, "largest_force_left_eV_per_angstrom": 0.046, "dopants": {"Ac": {"effective_coordination_number": 5.89, "oxygen_bond_angstrom": 2.509, "share_of_its_oxygens_on_Si": 0.0, "share_of_its_oxygens_on_Hf": 0.95}, "Hg": {"effective_coordination_number": 2.02, "oxygen_bond_angstrom": 2.148, "share_of_its_oxygens_on_Si": 0.62, "share_of_its_oxygens_on_Hf": 0.62}}, "Si_O_Si_bridges": 44, "oxygens_on_one_Si": 8, "O_O_bonds": 0}, "structure_from_the_learned_potentials": {"cell_angstrom": [10.5, 10.5, 29.0], "elements": "Si Si O O O O O Si O O Si O O O Si O O O Si O O Si Si O O O O Si O O O O Si O Si O Si O Si O O O O O Si O Si Si Si O O Si Si O O O O O O Si O O O O O Si O Si Si O Si O O O O Hf O Hf Hf Hf O O O O O O Hf Hf Hf O O O Hf Hf Hf O O O O O Hf O O O O Hf Hf O O Hf O Hf O O O Hf Hf O O O Hf Hf O O Hf O Hf Hf O Hf O Hf O O O O O O O O O O O O O O O O O Ac O O O Ac Hg O O Hg Hg Ac Hg Ac", "tags": "000111010100000011001001000110110001111011011111100000000101101100010110222122122112112112122112112122221111222212121212121111222122111111112222111111111111111111", "positions_angstrom": [[7.484, 8.54, 5.998], [7.099, 0.85, 5.987], [1.597, 6.34, 5.656], [5.646, 0.472, 11.948], [0.189, 2.744, 15.692], [0.007, 8.436, 10.489], [4.735, 9.194, 8.665], [1.476, 7.837, 10.753], [6.748, 2.186, 5.12], [0.325, 0.544, 10.734], [2.865, 2.581, 6.123], [6.34, 3.605, 7.231], [8.898, 7.745, 6.045], [1.711, 3.65, 5.686], [1.023, 4.974, 6.298], [5.766, 0.5, 6.886], [10.385, 5.509, 12.344], [8.131, 4.506, 11.66], [5.43, 6.338, 5.762], [4.28, 2.982, 5.483], [8.691, 9.934, 11.7], [6.027, 9.98, 8.137], [9.657, 0.68, 7.817], [1.872, 2.397, 9.949], [5.428, 6.012, 7.377], [2.886, 7.628, 7.613], [1.308, 4.886, 7.9], [3.268, 2.703, 14.063], [9.882, 5.071, 9.764], [9.919, 5.189, 6.106], [6.612, 0.223, 9.438], [1.293, 8.121, 17.91], [6.574, 5.019, 8.014], [10.076, 2.051, 8.611], [5.82, 3.424, 5.69], [4.391, 1.512, 9.777], [5.814, 1.153, 10.497], [5.611, 4.454, 11.993], [0.305, 6.826, 13.212], [6.456, 7.503, 5.332], [6.746, 2.467, 10.692], [10.215, 3.016, 11.219], [7.07, 8.876, 7.546], [9.689, 7.935, 13.468], [6.769, 4.052, 10.962], [6.535, 4.854, 9.586], [9.688, 4.54, 11.279], [4.009, 4.312, 11.679], [9.737, 9.857, 10.488], [3.097, 2.569, 7.723], [2.08, 8.963, 5.527], [1.762, 10.338, 6.357], [2.645, 7.499, 6.008], [8.332, 1.097, 7.007], [2.472, 10.2, 7.801], [7.482, 9.965, 5.186], [10.321, 6.966, 8.056], [1.525, 7.609, 12.357], [4.007, 6.961, 5.319], [0.549, 5.833, 8.959], [2.623, 8.772, 10.076], [2.395, 1.121, 5.602], [9.292, 10.064, 8.932], [3.806, 4.022, 10.074], [0.201, 0.15, 6.686], [9.241, 6.435, 6.935], [7.943, 5.784, 7.626], [0.338, 2.029, 10.098], [3.154, 8.936, 8.535], [1.602, 6.417, 10.004], [3.315, 2.642, 9.328], [5.884, 4.93, 5.034], [5.67, 4.194, 21.949], [5.673, 7.694, 21.943], [8.198, 0.701, 22.144], [2.714, 9.64, 18.44], [8.195, 7.699, 22.14], [4.414, 0.694, 23.527], [5.707, 0.847, 19.722], [9.664, 4.197, 23.539], [2.944, 7.691, 22.134], [9.563, 8.902, 19.131], [3.94, 0.135, 19.585], [0.423, 0.707, 21.945], [3.3, 0.32, 16.803], [2.333, 2.724, 17.24], [4.415, 4.192, 23.532], [8.448, 6.072, 17.797], [8.833, 9.761, 13.696], [5.704, 2.446, 23.906], [9.574, 4.956, 16.537], [0.419, 4.194, 21.956], [9.664, 7.697, 23.528], [1.448, 1.25, 16.158], [6.042, 4.213, 19.673], [3.264, 2.44, 23.961], [6.702, 7.257, 18.076], [6.926, 5.993, 20.366], [0.455, 9.449, 23.89], [1.769, 6.105, 20.347], [1.832, 9.445, 22.422], [0.422, 7.693, 21.945], [2.948, 0.697, 22.136], [3.265, 9.442, 23.948], [4.611, 5.717, 19.307], [0.552, 7.617, 19.783], [4.316, 2.363, 17.214], [8.606, 0.046, 17.112], [8.514, 5.952, 23.96], [9.667, 0.698, 23.53], [5.674, 0.704, 21.947], [1.828, 2.444, 22.435], [0.885, 0.214, 17.83], [5.703, 9.445, 23.894], [4.664, 2.756, 19.175], [7.08, 5.947, 22.432], [3.984, 6.055, 17.382], [8.195, 4.198, 22.152], [7.297, 4.39, 18.124], [3.265, 5.947, 23.958], [5.678, 7.542, 19.756], [7.082, 9.449, 22.431], [6.995, 2.414, 20.315], [7.112, 9.284, 14.375], [10.02, 9.114, 17.15], [5.978, 1.062, 17.637], [4.412, 7.692, 23.522], [1.827, 5.942, 22.434], [8.516, 9.448, 23.958], [0.981, 4.671, 15.759], [0.454, 5.949, 23.906], [7.08, 2.448, 22.437], [4.752, 4.294, 16.918], [1.522, 2.244, 20.391], [4.174, 8.125, 18.374], [2.096, 5.478, 17.202], [1.633, 9.362, 20.254], [9.803, 6.091, 19.178], [6.564, 9.471, 20.095], [9.73, 2.67, 18.572], [8.516, 2.447, 23.966], [5.703, 5.946, 23.899], [0.456, 2.444, 23.909], [2.944, 4.193, 22.15], [2.308, 1.432, 14.292], [8.752, 7.716, 16.568], [0.223, 9.977, 15.224], [0.945, 6.283, 14.577], [3.354, 5.666, 12.22], [8.445, 2.537, 16.713], [3.586, 2.951, 12.486], [8.431, 1.258, 14.236], [4.581, 7.154, 15.761], [1.082, 4.091, 19.226], [2.055, 9.34, 14.233], [4.67, 2.319, 14.904], [2.611, 4.03, 14.679], [3.97, 6.384, 14.008], [6.447, 1.597, 14.046], [9.974, 0.757, 19.807], [4.167, 9.815, 12.883], [6.476, 9.164, 16.61]]}, "structure_after_r2SCAN": {"cell_angstrom": [10.5, 10.5, 29.0], "elements": "Si Si O O O O O Si O O Si O O O Si O O O Si O O Si Si O O O O Si O O O O Si O Si O Si O Si O O O O O Si O Si Si Si O O Si Si O O O O O O Si O O O O O Si O Si Si O Si O O O O Hf O Hf Hf Hf O O O O O O Hf Hf Hf O O O Hf Hf Hf O O O O O Hf O O O O Hf Hf O O Hf O Hf O O O Hf Hf O O O Hf Hf O O Hf O Hf Hf O Hf O Hf O O O O O O O O O O O O O O O O O Ac O O O Ac Hg O O Hg Hg Ac Hg Ac", "tags": "000111010100000011001001000110110001111011011111100000000101101100010110222122122112112112122112112122221111222212121212121111222122111111112222111111111111111111", "positions_angstrom": [[7.484, 8.54, 5.998], [7.099, 0.85, 5.987], [1.597, 6.34, 5.656], [5.653, 0.535, 11.922], [0.076, 2.742, 15.576], [-0.009, 8.43, 10.482], [4.735, 9.194, 8.665], [1.463, 7.837, 10.738], [6.748, 2.186, 5.12], [0.242, 0.533, 10.756], [2.865, 2.581, 6.123], [6.34, 3.605, 7.231], [8.898, 7.745, 6.045], [1.711, 3.65, 5.686], [1.023, 4.974, 6.298], [5.766, 0.5, 6.886], [10.374, 5.486, 12.374], [8.124, 4.494, 11.662], [5.43, 6.338, 5.762], [4.28, 2.982, 5.483], [8.571, 9.9, 11.588], [6.027, 9.98, 8.137], [9.657, 0.68, 7.817], [1.894, 2.277, 9.95], [5.428, 6.012, 7.377], [2.886, 7.628, 7.613], [1.308, 4.886, 7.9], [3.087, 2.709, 13.953], [9.872, 5.089, 9.774], [9.919, 5.189, 6.106], [6.639, 0.199, 9.431], [1.176, 8.044, 17.708], [6.574, 5.019, 8.014], [10.076, 2.051, 8.611], [5.82, 3.424, 5.69], [4.438, 1.529, 9.743], [5.859, 1.169, 10.456], [5.582, 4.317, 11.968], [0.241, 6.859, 13.178], [6.456, 7.503, 5.332], [6.829, 2.46, 10.601], [10.252, 3.031, 11.211], [7.07, 8.876, 7.546], [9.596, 7.95, 13.354], [6.777, 4.031, 10.935], [6.52, 4.876, 9.592], [9.684, 4.537, 11.278], [3.982, 4.292, 11.605], [9.691, 9.832, 10.446], [3.097, 2.569, 7.723], [2.08, 8.963, 5.527], [1.762, 10.338, 6.357], [2.645, 7.499, 6.008], [8.332, 1.097, 7.007], [2.472, 10.2, 7.801], [7.482, 9.965, 5.186], [10.321, 6.966, 8.056], [1.495, 7.6, 12.345], [4.007, 6.961, 5.319], [0.544, 5.831, 8.956], [2.612, 8.775, 10.075], [2.395, 1.121, 5.602], [9.297, 10.031, 8.887], [3.766, 4.024, 10.007], [0.201, 0.15, 6.686], [9.241, 6.435, 6.935], [7.943, 5.784, 7.626], [0.337, 2.006, 10.099], [3.154, 8.936, 8.535], [1.597, 6.417, 9.999], [3.313, 2.612, 9.313], [5.884, 4.93, 5.034], [5.588, 4.104, 21.752], [5.59, 7.605, 21.746], [8.116, 0.611, 21.947], [2.586, 9.602, 18.272], [8.113, 7.609, 21.944], [4.332, 0.604, 23.33], [5.584, 0.784, 19.548], [9.581, 4.107, 23.342], [2.862, 7.601, 21.937], [9.419, 8.715, 18.958], [3.789, 0.143, 19.381], [0.341, 0.617, 21.748], [3.149, 0.276, 16.619], [2.191, 2.621, 17.204], [4.333, 4.102, 23.335], [8.307, 6.03, 17.697], [8.697, 9.762, 13.564], [5.622, 2.356, 23.71], [9.4, 4.932, 16.39], [0.337, 4.105, 21.759], [9.582, 7.608, 23.331], [1.282, 1.218, 16.04], [5.946, 4.141, 19.506], [3.182, 2.35, 23.764], [6.55, 7.164, 17.893], [6.877, 5.92, 20.16], [0.373, 9.359, 23.693], [1.718, 6.012, 20.112], [1.75, 9.355, 22.226], [0.339, 7.603, 21.748], [2.866, 0.608, 21.939], [3.183, 9.352, 23.751], [4.524, 5.654, 19.19], [0.451, 7.558, 19.578], [4.176, 2.304, 17.095], [8.554, 0.006, 17.057], [8.432, 5.862, 23.763], [9.585, 0.608, 23.333], [5.592, 0.615, 21.75], [1.746, 2.355, 22.238], [0.749, 0.117, 17.694], [5.621, 9.356, 23.697], [4.561, 2.694, 19.054], [6.998, 5.857, 22.235], [3.812, 6.004, 17.3], [8.113, 4.108, 21.956], [7.176, 4.332, 17.941], [3.183, 5.857, 23.761], [5.571, 7.465, 19.589], [7.0, 9.359, 22.234], [6.928, 2.315, 20.116], [6.987, 9.237, 14.209], [9.944, 9.046, 16.918], [5.845, 1.008, 17.472], [4.33, 7.602, 23.325], [1.745, 5.852, 22.238], [8.434, 9.358, 23.762], [0.821, 4.691, 15.643], [0.372, 5.859, 23.709], [6.998, 2.358, 22.24], [4.569, 4.248, 16.826], [1.226, 2.047, 20.165], [4.028, 8.064, 18.277], [1.921, 5.371, 17.156], [1.53, 9.264, 20.076], [9.759, 5.95, 19.022], [6.461, 9.411, 19.896], [9.672, 2.652, 18.444], [8.434, 2.357, 23.769], [5.621, 5.856, 23.702], [0.374, 2.354, 23.712], [2.862, 4.104, 21.953], [2.126, 1.44, 14.176], [8.633, 7.654, 16.437], [0.108, 9.967, 15.071], [0.846, 6.387, 14.591], [3.386, 5.687, 12.104], [8.311, 2.549, 16.475], [3.445, 2.965, 12.394], [8.262, 1.254, 14.134], [4.406, 7.109, 15.701], [0.955, 4.018, 19.151], [2.034, 9.369, 14.131], [4.48, 2.333, 14.807], [2.424, 4.038, 14.567], [3.908, 6.355, 13.917], [6.279, 1.666, 13.966], [9.627, 0.612, 19.578], [4.2, 9.807, 12.814], [6.322, 9.098, 16.46]]}, "run_times": ["melt and quench of 2 cells with the learned potential PET-MAD, 64 runs (162 atoms): 2,187 to 12,971 s each on 4 vCPUs (AMD EPYC, Intel Xeon).", "r²SCAN relaxation, 117 runs (162 atoms): 395 to 4,771 s each on 16 vCPUs (AMD EPYC, Intel Xeon).", "HSE06 single point (162 atoms): 1,364 s on 16 vCPUs (AMD EPYC)."]}